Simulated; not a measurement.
{"formula": "HgCd3Te4", "space_group": "P-43m", "property": "point defect", "of": {"defect": "Hg vacancy"}, "method": {"name": "HSE06 supercell at one k-point, with the atoms held where r²SCAN+rVV10 left them after a search in PBEsol, and corrected for its size", "program": "VASP 6.6.1, with our DFT code for the band gap and the permittivities, and pydefect 0.10.1 for the correction", "known_error": "This sort of defect wasn't checked systematically, but donors' levels deeper than 0.1 eV were 0.3 eV from measured ones on average, and anion vacancies' 0.5 eV; it binds localised holes less deeply than our study in r²SCAN, by up to 2 eV in the widest gaps."}, "notes": ["Charges from +4 to −2 were calculated, in a supercell of 48 atoms whose images lie 11.3 Å apart. There, at one mean-value k-point, away from Γ, VASP relaxed 26 defect structures with PBEsol, and then, with r²SCAN+rVV10, the best at each charge that the defect held. A relaxation stops, often at its first step in the second functional, once it is predicted to gain under 4 meV more in the first or 8 meV in the second, and that gain is counted. One that runs out of steps may have up to 50 meV left. The size correction (after Kumagai and Oba) uses a static permittivity of 13.2.", "The remaining notes are on the crystal's structure and ground state.", "The ground state's two gaps alone don't show whether spin–orbit coupling has inverted the bands.", "Without spin–orbit coupling, a narrow gap in r²SCAN+rVV10 of a compound of Sb, Te, Hg or Tl can be too wide as well as too narrow.", "With spin–orbit coupling a gap in r²SCAN+rVV10 is usually too narrow, unless the bands are inverted, so it needn't be nearer the real one than the gap without."], "caution": "Some of these results are doubtful; see the notes after them.", "structure": {"cell": {"a": 6.519}, "sites": [["Hg", "1a", 0, 0, 0], ["Cd", "3c", 0, 0.5, 0.5], ["Te", "4e", 0.2506, 0.2506, 0.2506]], "relaxed_in": "r²SCAN+rVV10", "starting_structure": "an ordered model of a disordered alloy, made by putting other elements into a structure from the Materials Project or the Crystallography Open Database and relaxing it with the learned potential PET-OMat"}, "values": {"host_band_gap_eV": 1.12, "stable_charges": [2, 0, -2], "transition_levels": [{"charges": "+2/0", "above_valence_band_eV": 0.24, "below_conduction_band_eV": 0.88}, {"charges": "0/-2", "above_valence_band_eV": 0.34, "below_conduction_band_eV": 0.78}]}, "ground_state": {"method": "r²SCAN+rVV10", "program": "our DFT code", "energy_above_hull_meV_per_atom": 4, "magnetic_order": "none"}, "notes_on_the_results": {"notes": ["VASP then ran HSE06 on seven of the defect's structures and on the perfect cell, with the atoms held. Those are the states that were stable in r²SCAN or might become so, and the hybrid hasn't tested any other charge. The valence-band top is the perfect cell's highest level, moved by r²SCAN's step from its k-point to the true top, and the gap of 1.1 eV is HSE06's by our DFT code. These values leave out spin–orbit coupling, which narrows the ground state's gap by 0.26 eV.", "A hybrid can put a charge's structures and spins in another order than r²SCAN+rVV10 does, and tends to favour bonds between anions. So any other one that r²SCAN+rVV10 had relaxed was to be repeated too, if by r²SCAN+rVV10's differences of energy it would come within 0.2 eV of being stable in HSE06, within 0.5 eV at a charge that HSE06 hadn't yet run, or within 0.8 eV where it has more such bonds than r²SCAN+rVV10's choice. That added one run, at a charge of +2, but that changes none of the stable states.", "As the Fermi level rises through the gap, the defect's charge goes from +2 to 0, then −2. (+2/0) lies 0.24 eV above the valence-band top and 0.88 eV below the conduction-band bottom. It takes more than one electron at once (negative U), and there the charge +1 lies 0.41 eV higher. (0/−2) lies 0.34 eV above the valence-band top and 0.78 eV below the conduction-band bottom. It takes more than one electron at once (negative U), and there the charge −1 lies 0.11 eV higher.", "Counting from the valence-band top, the study from r²SCAN+rVV10's energies, in the same gap, has (+2/−1) at 0.04 eV; (−1/−2) at 0.34 eV. That study's energy at a charge of −1 isn't plain r²SCAN's, whose self-interaction tends to spread a carrier. The trapped hole's energy is taken from its orbital, as calculated in the same structure without that carrier.", "At a charge of −2, its 4 nearest Te (at first 2.83 Å away) move about 0.3 Å inwards. At a charge of 0, its 4 nearest Te (at first 2.83 Å away) move by 0.3 to 0.7 Å inwards, and two Te have formed a bond of 2.83 Å. At a charge of +2, one Te atom nearby moves 3.5 Å, into the empty site, and then has 3 Te at 2.95 Å.", "With self-interaction taken out, the study in r²SCAN traps a hole 0.34 eV from the valence-band top, at a charge of −1. Methods can differ by half an eV or more on such a carrier, even on one structure.", "At a charge of 0 or above, the vacancy's holes can bond the anions around it in many ways. So further starting structures brought those anions together, or moved one towards the empty site. The most promising new structures, if any, were also relaxed in r²SCAN+rVV10, and count where it finds them clearly lower. A still lower one isn't ruled out. That near the valence-band top, and at so high a charge, (+2/0) may not lie in the gap at all, given the error of the correction for the cell's size.", "At a charge of +2 it has in effect become Te on Hg's site beside a vacancy of Te. No barrier to that change was calculated, so a plain vacancy may persist, with other levels. Only the nearest neighbours are listed, so longer bonds may be left out.", "Another form of this crystal is 1 meV per atom lower, so this one may be unstable to a distortion that this supercell can't hold."]}, "run_times": {"this_property": ["Our DFT code, r²SCAN single point, 2 runs (8 atoms): 6 s (32 k-points) and 10 s (128 k-points) on 4 vCPUs (AMD EPYC).", "Our DFT code, r²SCAN single point with band energies, 3 runs (8 atoms, 5×5×5 k-mesh): from 9 s (bands at 2 k-points) to 16 s (bands at 36 k-points) on 4 vCPUs (AMD EPYC), summing to 35 s.", "Our DFT code, HSE06 single point (8 atoms, 54 k-points): 28 s on 16 vCPUs (AMD EPYC).", "Our DFT code, r²SCAN DFPT Γ-point phonons, permittivity and Born charges with their ground state (8 atoms, 128 k-points, further k-points of its own for the field's response): 70 s on 16 vCPUs (AMD EPYC).", "pydefect, finite-size charge corrections, 40 runs: 2 to 4 s each on 4 vCPUs, summing to 1.8 min.", "Its runs, timed or not, include those on the perfect crystal, and the semilocal search for the defect's structures."]}}